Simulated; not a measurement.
{"formula": "KNiPaO4", "space_group": "Imma", "property": "effective masses", "method": {"name": "r²SCAN+U without spin–orbit coupling or phonons, as the bare bands' conductivity masses, averaged over each edge's carriers at 300 K", "program": "The DFT code and BoltzTraP2 26.3.1"}, "notes": ["A carrier's mass is the harmonic mean over directions.", "The distance to the next band is the least at one k-point, among the states within 0.1 eV of the edge.", "The moments are held in their order, which a real crystal may have lost at 300 K. Another order, even of nearly the same energy, can halve or double a heavy mass.", "Values are capped at 50 mₑ. A heavier mass is only rough, and the interpolation's noise can make it far too light.", "These masses can depend strongly on the U, and with the same U two codes differed by a quarter in one of our tests. Real carriers in such a crystal may hop as small polarons, which are left out.", "In reality an actinide's 5f bands are much changed by spin–orbit coupling and by correlation, which are left out, so the figures for any edge that is made of them are only a rough guide.", "The remaining notes are on the crystal's structure and ground state.", "Few compounds of Pa have been made, so a missing competing phase is likelier than usual.", "In our tests on oxides of divalent Mn or Ni, the gap in r²SCAN with a U was mostly too narrow, by up to 1.8 eV.", "With spin–orbit coupling a gap in r²SCAN+U is usually too narrow, so it needn't be nearer the real one than the gap without.", "r²SCAN+U can choose the wrong magnetic order, or give one to a crystal that really has none."], "caution": "Some of these results are doubtful; see the notes after them.", "values": {"electron_mass_mₑ": 21, "electron_masses_by_direction_mₑ": {"along a": 14, "along b": 20, "along c": 44}, "electron_density_of_states_mass_mₑ": 16, "effective_density_of_conduction_states_at_300_K_per_cm3": 1.6e+21, "distance_to_the_next_conduction_band_of_its_spin_eV": 0.0, "hole_mass_mₑ": 12, "hole_masses_by_direction_mₑ": {"along c": 6.2, "along a": 12, "along b": "over 50"}, "hole_density_of_states_mass_mₑ": 11, "effective_density_of_valence_states_at_300_K_per_cm3": 8.6e+20, "distance_to_the_next_valence_band_of_its_spin_eV": 0.0}, "structure": {"cell": {"a": 7.134, "b": 7.295, "c": 8.149}, "sites": [["K", "4e", 0, 0.25, 0.6023], ["Ni", "4c", 0.25, 0.25, 0.25], ["Pa", "4a", 0, 0, 0], ["O", "8h", 0, 0.0621, 0.25], ["O", "8i", 0.1841, 0.25, 0.0007]], "relaxed_in": "r²SCAN+U (U = 2.4 eV on Ni)", "starting_structure": "a calculated one from the Alexandria database"}, "ground_state": {"method": "r²SCAN+U", "program": "dft", "energy_above_hull_meV_per_atom": 235, "magnetic_order": "antiferromagnetic"}, "notes_on_the_results": {"notes": ["Holes: 6.23 mₑ along c, 11.8 along a and 71 along b, with a harmonic mean of 11.6. Their density-of-states mass, with all bands and valleys, is 10.5 mₑ. At the edge's own wavevector, the next band of its spin lies 0.12 eV lower. Among the states within 0.1 eV of the edge, that vertical distance falls to zero.", "HSE06 puts a band edge in another valley, so the masses may differ from these.", "The magnetic cell is twice as large as the crystal's primitive cell. That folds the bands, so the next band can be the same one, brought from another wavevector."], "on_the_method": {"known_error": "We have no test on magnets or on bands as narrow as its electrons' and holes', whose masses depend strongly on the functional and the U, and whose real carriers often hop as small polarons."}}, "run_times": {"this_property": ["r²SCAN+U single point with band energies, 7 runs (28 atoms, 96 k-points, spin-polarised): from 56 s to 3.4 min (both of those: bands at 160 k-points) on 16 vCPUs, summing to 15 min.", "BoltzTraP2, band interpolation and Boltzmann transport (28 atoms, 36 bands, 291 irreducible k-points): 9 s on 4 vCPUs (AMD EPYC).", "Together these used 4.1 vCPU-hours."]}}